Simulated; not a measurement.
{"material": "amorphous Al₀.₈La₀.₂O₁.₅ on 4H-SiC", "family": "amorphous insulators on GaN and silicon carbide", "design": {"channel": "4H-SiC", "host": "Al", "guest": "La", "share": 0.2, "nitrogen": 0}, "what": "one cell of amorphous Al₀.₈La₀.₂O₁.₅", "formula": "Al37La9O69", "method": "Quenched from the melt with the learned potential PET-MAD, which also gave the vibrations, and relaxed with its cell in r²SCAN (our DFT code). The gap with vibrations is from one snapshot, so its difference from the gap at rest is noisy. A gap is at Γ. It passes over one filled level for every 20 anions, and up to as many empty ones that are spread over fewer than ten atoms. Our DFT code is version 0.2.0, and VASP is version 6.6.1, in our patched build r10. PET-MAD gives forces in two ways, as the gradient of its energy and by a quicker direct prediction, which needn't agree with it. This cell was quenched with the gradient, and the glasses in the method's own check against measurements with the direct forces. The optical permittivity is from r²SCAN in VASP.", "check_against_measurements": {"summary": "Barriers for holes were compared with 18 photoemission values from three groups, mostly of simple oxides on GaN. A change of insulator within one group's values was 0.63 eV off, against 1.03 eV for predicting no change, but among the metal oxides alone it was hardly better than predicting no change. Barriers for electrons failed the same check (1.6 eV off, no better than no change), and oxynitrides, the interface's own dipole and the other properties are unchecked.", "properties": {"barrier for holes": {"bar": "missed, with an error in a change of 0.63 eV, where 0.5 was allowed and predicting no change gives 1.03", "least_change_taken_as_resolved": "0.65 eV"}}, "failed": {"barrier for electrons": "an error in a change of 1.63 eV, against a bar of 0.50 and 1.60 for predicting no change"}}, "known_limit": "Against 12 measured cases on GaN and SiC, ten of this method's conduction edges were within about 0.8 eV, as often high as low. MgO's was about 3 eV too low, and that of an oxide of Al and Ti 1.5 eV too high. So a change in the barrier for electrons between insulators was no better than predicting none.", "caveats": ["By our own rule, a cell is partly crystallised if its cations' strongest Bragg peak is over half a perfect crystal's. Glassy ones have 0.15 to 0.4 of it, and some lie between.", "The hybrid's gaps of these glasses can miss those of real films by about 2 eV either way. Silica's is 9.9 eV against a measured 8.9 (Afanas'ev and Stesmans, 2000), and MgO's barriers on GaN are 2.3 eV for holes and 0.1 for electrons, against a measured 1.2 and 2.8 (Supardan and colleagues, 2019)."], "quench_ps": 14.4, "partly_crystallised": false, "density_g_cm3": 3.751, "optical_permittivity_zz": 2.993, "gap_ev": {"r2scan": 4.399, "hse06": 5.451, "dielectric_dependent_pbe0": 6.992, "dielectric_dependent_pbe0_with_vibrations": 6.865}, "cations": {"Al": {"anions_around": 4.189, "median_bond_angstrom": 1.78}, "La": {"anions_around": 7.333, "median_bond_angstrom": 2.524}}, "largest_force_left_ev_angstrom": 0.028, "structure_from_learned_potential": {"lattice_angstrom": [[11.425, 0.0, 0.0], [0.0, 11.425, 0.0], [0.0, 0.0, 11.425]], "sites_fractional": [["O", 0.6211, 0.4316, 0.6474], ["Al", 0.4818, 0.9051, 0.7025], ["Al", 0.0856, 0.3329, 0.5589], ["O", 0.076, 0.2917, 0.1725], ["O", 0.0272, 0.2851, 0.8793], ["O", 0.644, 0.3469, 0.1866], ["O", 0.3258, 0.6463, 0.9697], ["Al", 0.0934, 0.788, 0.0351], ["O", 0.2159, 0.2773, 0.4975], ["O", 0.9688, 0.8817, 0.3131], ["O", 0.6934, 0.5907, 0.8222], ["O", 0.3472, 0.598, 0.4787], ["O", 0.4143, 0.4161, 0.3116], ["O", 0.095, 0.7086, 0.9], ["O", 0.8627, 0.3238, 0.0834], ["Al", 0.3323, 0.5436, 0.3346], ["La", 0.7378, 0.9666, 0.2687], ["O", 0.3965, 0.0168, 0.7696], ["O", 0.1782, 0.0641, 0.8814], ["La", 0.2422, 0.2579, 0.2819], ["Al", 0.6879, 0.6677, 0.1594], ["Al", 0.0649, 0.5212, 0.3503], ["Al", 0.2953, 0.8196, 0.2365], ["La", 0.4715, 0.8842, 0.4186], ["Al", 0.809, 0.506, 0.353], ["O", 0.5967, 0.969, 0.607], ["Al", 0.6724, 0.027, 0.977], ["Al", 0.6964, 0.8456, 0.597], ["Al", 0.7119, 0.709, 0.4137], ["O", 0.9333, 0.0714, 0.1921], ["O", 0.2871, 0.6441, 0.7499], ["O", 0.5968, 0.0541, 0.3867], ["O", 0.7017, 0.598, 0.2975], ["O", 0.6086, 0.0953, 0.8504], ["O", 0.4491, 0.4859, 0.8265], ["Al", 0.249, 0.005, 0.0071], ["O", 0.3976, 0.8255, 0.6035], ["O", 0.7142, 0.2077, 0.5686], ["O", 0.2789, 0.8309, 0.3879], ["Al", 0.3111, 0.2031, 0.5991], ["O", 0.999, 0.1995, 0.5506], ["Al", 0.9364, 0.5579, 0.5725], ["O", 0.1991, 0.8604, 0.7501], ["O", 0.4351, 0.2565, 0.9193], ["Al", 0.4847, 0.392, 0.9425], ["O", 0.7946, 0.8388, 0.4751], ["O", 0.612, 0.0435, 0.115], ["O", 0.6159, 0.7256, 0.5365], ["Al", 0.4932, 0.3517, 0.1993], ["Al", 0.6935, 0.7641, 0.8347], ["Al", 0.7272, 0.3942, 0.0707], ["Al", 0.2394, 0.0092, 0.7508], ["O", 0.7792, 0.816, 0.7166], ["O", 0.7753, 0.3744, 0.42], ["O", 0.8314, 0.6073, 0.4685], ["Al", 0.0705, 0.9995, 0.2372], ["O", 0.9788, 0.8954, 0.0053], ["Al", 0.8402, 0.8315, 0.0191], ["Al", 0.855, 0.1332, 0.5727], ["O", 0.2079, 0.4353, 0.908], ["O", 0.5587, 0.6766, 0.0847], ["La", 0.4792, 0.6116, 0.6472], ["La", 0.2068, 0.7406, 0.5521], ["O", 0.0738, 0.6699, 0.3793], ["O", 0.0118, 0.6715, 0.6375], ["Al", 0.736, 0.3665, 0.5685], ["Al", 0.8074, 0.5812, 0.9274], ["O", 0.2729, 0.252, 0.7365], ["O", 0.347, 0.6649, 0.221], ["O", 0.8461, 0.0759, 0.7122], ["O", 0.1193, 0.0827, 0.3609], ["O", 0.8557, 0.0568, 0.4399], ["Al", 0.454, 0.118, 0.8761], ["O", 0.4271, 0.2066, 0.1945], ["Al", 0.7578, 0.1524, 0.8111], ["O", 0.3992, 0.0429, 0.0033], ["Al", 0.1005, 0.0744, 0.5129], ["O", 0.6411, 0.3915, 0.938], ["O", 0.6291, 0.8047, 0.3177], ["La", 0.9988, 0.129, 0.0017], ["O", 0.0332, 0.4593, 0.4873], ["O", 0.8027, 0.1038, 0.9517], ["O", 0.7084, 0.882, 0.9478], ["La", 0.0369, 0.4596, 0.0569], ["O", 0.9144, 0.4864, 0.886], ["Al", 0.1651, 0.3238, 0.8123], ["O", 0.1457, 0.8487, 0.1945], ["O", 0.2228, 0.068, 0.6068], ["Al", 0.9321, 0.3754, 0.7804], ["O", 0.7657, 0.5495, 0.0719], ["Al", 0.4224, 0.6154, 0.0874], ["O", 0.9377, 0.4791, 0.2716], ["O", 0.79, 0.7863, 0.1531], ["O", 0.8438, 0.7249, 0.9102], ["O", 0.2358, 0.8529, 0.9907], ["O", 0.4517, 0.1715, 0.556], ["Al", 0.0379, 0.7535, 0.2602], ["Al", 0.9232, 0.9176, 0.4544], ["Al", 0.5886, 0.1164, 0.5263], ["Al", 0.2407, 0.7514, 0.8635], ["O", 0.0733, 0.3855, 0.7002], ["Al", 0.677, 0.4344, 0.7908], ["O", 0.0331, 0.9383, 0.5559], ["O", 0.7835, 0.3047, 0.7877], ["La", 0.897, 0.2561, 0.2706], ["O", 0.1959, 0.4746, 0.2929], ["O", 0.4434, 0.4534, 0.0804], ["O", 0.3959, 0.9377, 0.2165], ["La", 0.9813, 0.8223, 0.7636], ["Al", 0.3093, 0.5379, 0.861], ["O", 0.0287, 0.6757, 0.1277], ["O", 0.5524, 0.7918, 0.777], ["Al", 0.4606, 0.0615, 0.1464], ["O", 0.8595, 0.4408, 0.6444], ["O", 0.1668, 0.0625, 0.1243]]}, "structure_after_r2scan": {"lattice_angstrom": [[11.308, 0.077, 0.062], [0.077, 11.207, -0.072], [0.062, -0.072, 11.712]], "sites_fractional": [["O", 0.6142, 0.4401, 0.6498], ["Al", 0.4802, 0.9073, 0.6983], ["Al", 0.0847, 0.3357, 0.5607], ["O", 0.0809, 0.2957, 0.1703], ["O", 0.0229, 0.2793, 0.8662], ["O", 0.6556, 0.3429, 0.1923], ["O", 0.3323, 0.6378, 0.9722], ["Al", 0.0923, 0.7856, 0.0317], ["O", 0.2133, 0.2712, 0.4972], ["O", 0.9656, 0.8839, 0.3082], ["O", 0.6826, 0.5901, 0.8323], ["O", 0.3453, 0.6037, 0.476], ["O", 0.4241, 0.4169, 0.3186], ["O", 0.0951, 0.7025, 0.9002], ["O", 0.8697, 0.3185, 0.0811], ["Al", 0.3346, 0.5441, 0.3364], ["La", 0.7393, 0.9722, 0.2668], ["O", 0.394, 0.0177, 0.7699], ["O", 0.1818, 0.0662, 0.8835], ["La", 0.2441, 0.2556, 0.279], ["Al", 0.6902, 0.6666, 0.1613], ["Al", 0.0658, 0.5207, 0.3514], ["Al", 0.2967, 0.8214, 0.2395], ["La", 0.4719, 0.8913, 0.4197], ["Al", 0.8072, 0.5053, 0.3588], ["O", 0.5971, 0.9712, 0.6077], ["Al", 0.6726, 0.0305, 0.9725], ["Al", 0.6993, 0.846, 0.5981], ["Al", 0.7143, 0.7145, 0.4129], ["O", 0.9351, 0.0748, 0.1917], ["O", 0.2986, 0.6372, 0.7559], ["O", 0.5995, 0.0582, 0.3899], ["O", 0.7051, 0.6009, 0.2979], ["O", 0.6058, 0.0993, 0.8507], ["O", 0.4677, 0.4689, 0.8365], ["Al", 0.2501, 0.0032, 0.0056], ["O", 0.3938, 0.8302, 0.6007], ["O", 0.712, 0.2104, 0.5716], ["O", 0.2768, 0.8405, 0.3862], ["Al", 0.3097, 0.2028, 0.5993], ["O", 0.9986, 0.2014, 0.5526], ["Al", 0.9356, 0.5604, 0.5713], ["O", 0.1959, 0.8575, 0.7519], ["O", 0.4178, 0.2501, 0.9321], ["Al", 0.484, 0.3783, 0.9609], ["O", 0.797, 0.8431, 0.4778], ["O", 0.6178, 0.0466, 0.1111], ["O", 0.6151, 0.7292, 0.5326], ["Al", 0.5025, 0.3487, 0.2088], ["Al", 0.6873, 0.7614, 0.833], ["Al", 0.7315, 0.3883, 0.0719], ["Al", 0.2365, 0.0091, 0.7521], ["O", 0.7762, 0.8061, 0.7159], ["O", 0.7725, 0.3756, 0.4285], ["O", 0.8314, 0.6107, 0.4692], ["Al", 0.073, 0.0017, 0.2349], ["O", 0.9758, 0.8946, 0.004], ["Al", 0.8354, 0.8306, 0.0152], ["Al", 0.8547, 0.1349, 0.5709], ["O", 0.2105, 0.4329, 0.906], ["O", 0.5586, 0.6768, 0.0929], ["La", 0.4755, 0.6144, 0.6353], ["La", 0.2014, 0.7521, 0.547], ["O", 0.0746, 0.6732, 0.3744], ["O", 0.0126, 0.6755, 0.6339], ["Al", 0.734, 0.3718, 0.5765], ["Al", 0.8015, 0.5764, 0.9276], ["O", 0.2764, 0.2609, 0.7315], ["O", 0.3458, 0.6636, 0.2234], ["O", 0.843, 0.0706, 0.7044], ["O", 0.1208, 0.0848, 0.3583], ["O", 0.8584, 0.0639, 0.4362], ["Al", 0.4497, 0.1141, 0.8787], ["O", 0.4333, 0.2044, 0.1949], ["Al", 0.7571, 0.1526, 0.8053], ["O", 0.4037, 0.0321, 0.0026], ["Al", 0.105, 0.0792, 0.5091], ["O", 0.6406, 0.3795, 0.948], ["O", 0.6327, 0.8111, 0.3199], ["La", 0.9988, 0.136, 0.0039], ["O", 0.0351, 0.4619, 0.4864], ["O", 0.8054, 0.1021, 0.9409], ["O", 0.7027, 0.8808, 0.9437], ["La", 0.0387, 0.4625, 0.0531], ["O", 0.9144, 0.4842, 0.8868], ["Al", 0.1615, 0.3264, 0.8069], ["O", 0.1476, 0.8498, 0.1931], ["O", 0.2202, 0.0672, 0.6111], ["Al", 0.9245, 0.3773, 0.7762], ["O", 0.767, 0.5464, 0.0715], ["Al", 0.4231, 0.6133, 0.0922], ["O", 0.9373, 0.4783, 0.2766], ["O", 0.789, 0.7881, 0.1481], ["O", 0.8419, 0.7213, 0.9086], ["O", 0.234, 0.8492, 0.9873], ["O", 0.4497, 0.1682, 0.5542], ["Al", 0.0387, 0.7536, 0.256], ["Al", 0.9253, 0.9207, 0.449], ["Al", 0.5907, 0.1186, 0.5279], ["Al", 0.241, 0.7464, 0.8626], ["O", 0.0718, 0.3924, 0.6985], ["Al", 0.6377, 0.4384, 0.8004], ["O", 0.0391, 0.9379, 0.5445], ["O", 0.7727, 0.308, 0.7815], ["La", 0.8955, 0.259, 0.2709], ["O", 0.1999, 0.4717, 0.2977], ["O", 0.4465, 0.4487, 0.0921], ["O", 0.4001, 0.9368, 0.2161], ["La", 0.9775, 0.8191, 0.767], ["Al", 0.3219, 0.5293, 0.8629], ["O", 0.0327, 0.6732, 0.1261], ["O", 0.5479, 0.7913, 0.7709], ["Al", 0.4638, 0.0571, 0.1417], ["O", 0.8599, 0.4446, 0.6427], ["O", 0.1703, 0.0631, 0.1234]]}, "run_times": ["r²SCAN and HSE06 on the channel's crystal in our DFT code (8 atoms): 8 s on 16 vCPUs (Intel Xeon).", "melt and quench of the insulator on the channel with PET-MAD, 10 runs (290 atoms): 1,241 to 2,202 s each on 16 vCPUs (AMD EPYC).", "r²SCAN relaxation of the stack in our DFT code, 10 runs (386 atoms): 205 to 325 s each on 16 vCPUs (AMD EPYC, Intel Xeon).", "melt, quench and vibrations of the glass with PET-MAD, on its energy's gradient, 6 runs (115 atoms): 4,424 to 4,764 s each on 4 vCPUs (AMD EPYC).", "r²SCAN relaxation of the glass in our DFT code, 6 runs (115 atoms): 152 to 346 s each on 16 vCPUs (Intel Xeon).", "levels of the glass in our DFT code, once with HSE06 and twice with dielectric-dependent PBE0, 6 runs (115 atoms): 181 to 581 s each on 16 vCPUs (AMD EPYC, Intel Xeon)."]}